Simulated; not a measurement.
{"formula": "Ba3RhAu2", "space_group": "Pnma", "property": "Bader charges", "method": {"name": "r²SCAN, with Bader's analysis of the density", "program": "our DFT code", "known_error": "In our tests on over 100 crystals, our DFT code's and VASP's mean charges of an element differed by 0.01 e in the median, and by about 0.3 e at most, in perchlorates, where our DFT code's match a calculation with all the electrons."}, "notes": ["Sites are numbered by element in the order of the structure's list, and are given only where an element's atoms differ by 0.05 e or more.", "A Bader charge is not an oxidation state: in a salt it's usually smaller, and in an alloy it also counts how the atoms share the space.", "Our own script averages the atoms' charges, and gives any maximum of the density on a bond between two like atoms of a non-metal or metalloid to those atoms.", "Electrons between the atoms, as in an electride, count as an atom's unless the density has a maximum there.", "The values leave out spin–orbit coupling."], "structure": {"cell": {"a": 13.059, "b": 4.597, "c": 12.964}, "sites": [["Ba", "4c", 0.0475, 0.25, 0.1283], ["Ba", "4c", 0.2302, 0.25, 0.7956], ["Ba", "4c", 0.3844, 0.25, 0.0517], ["Rh", "4c", 0.1309, 0.25, 0.3695], ["Au", "4c", 0.3051, 0.25, 0.4913], ["Au", "4c", 0.4848, 0.25, 0.8113]], "relaxed_in": "r²SCAN", "starting_structure": "a calculated one from the Alexandria database"}, "values": {"mean_charges_e": {"Ba": 1.16, "Rh": -0.98, "Au": -1.25}, "charges_of_unlike_sites_e": {"Ba1": 1.19, "Ba2": 1.11, "Ba3": 1.19, "Au1": -1.34, "Au2": -1.16}, "mean_basin_volumes_Å3": {"Ba": 30.4, "Rh": 27.2, "Au": 38.1}}, "ground_state": {"method": "r²SCAN", "program": "our DFT code", "energy_above_hull_meV_per_atom": 10, "magnetic_order": "none"}, "run_times": {"this_property": ["Our DFT code, r²SCAN single point with Bader charges (24 atoms, 126 k-points): 76 s on 16 vCPUs (Intel Xeon)."]}}